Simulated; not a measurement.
{"material": "amorphous Al₆₄Si₂₉Mg₇ oxide", "family": "silicate glasses and oxynitrides", "design": {"base": "Al", "second": "Mg", "second_percent": 7, "third": "Si", "third_percent": 29, "fourth": null, "fourth_percent": 0, "nitrogen": 0}, "nominal_atomic_percent": {"Al": 24.52, "Mg": 2.68, "O": 61.69, "Si": 11.11}, "method": "One cell of this glass, which learned potentials quenched from the melt and DFT then relaxed. One cell's values scatter about the glass's. Springs kept the hot anions from pairing. So fast a quench leaves more disorder than a real glass has, and the composition may really crystallise or unmix. VASP then calculated the cells in r²SCAN+rVV10 at one k-point, without spin. A learned potential proposes how the ions follow a strain or a field, and directions in which it slides are pinned. That can leave one cell's modulus a fifth too high. The moduli are Voigt's averages, an upper bound. Neighbours are counted within 1.32 times the cation's usual distance to its three nearest anions, and their means are over the cations. The mean bond length averages each kind of bond's median. The formation energy is from the elements' crystals and molecules, with no correction. The electrons' responses are plain r²SCAN's. The spectrum is of independent electrons on a finer mesh, with the empty bands raised by HSE06's shift. Tauc's line is fitted where α is 30,000 to 200,000 per cm, and no gap is given where it ends well below the cells' lowest transitions. The index is at 633 nm, from ε∞ in a finite field, with that spectrum's dispersion.", "check_against_measurements": {"summary": "Against measurements on dense films and bulk glasses of oxides and oxynitrides, this method's mean error, and its root-mean-square error in a change, were: density 1% low and 5% (45 cases); Young's modulus 18% low and 21% (29 cases); index 1% high and 3% (34 cases); dielectric constant κ 3% low and 37% (76 cases); Tauc gap 13% low and 23% (31 cases, and 1 with no value). Over amorphous materials of all sorts, they were 1% high and 2% for 50 bond lengths, and 1% high and 13% for 53 coordination numbers. No formation energy or thermal conductivity was compared.", "properties": {"density": {"bar": "met", "least_change_taken_as_resolved": "12%"}, "Young's modulus": {"bar": "missed, with an error in a change of 21% (23% among films), against a bar of 11% and 64% for predicting no change", "least_change_taken_as_resolved": "26%"}, "refractive index": {"bar": "missed, with an error in a change of 4.1% among films, against a bar of 3.5% and 19% for predicting no change", "least_change_taken_as_resolved": "7%"}, "dielectric constant κ": {"bar": "missed, with an error in a change of 37% (45% among films), against a bar of 15% and 90% for predicting no change", "least_change_taken_as_resolved": "57%"}, "Tauc gap": {"bar": "missed, with an error in a change of 23%, against a bar of 9% and 39% for predicting no change", "least_change_taken_as_resolved": "26%"}, "mean bond length": {"bar": "missed, with an error in a change of 2.7% among films, against a bar of 2% and 22% for predicting no change", "least_change_taken_as_resolved": "4%"}, "mean coordination number": {"bar": "missed, with an error in a change of 13% (15% among films), against a bar of 10% and 69% for predicting no change", "least_change_taken_as_resolved": "17%"}}}, "atoms_in_the_cell": {"Al": 24, "Mg": 3, "O": 61, "Si": 11}, "density_g_per_cm3": 2.801, "youngs_modulus_gpa": 96.8, "mean_coordination": 4.421, "mean_bond_length_angstrom": 1.777, "formation_energy_ev_per_atom": -3.093, "static_dielectric_constant": 8.006, "refractive_index": 1.601, "tauc_gap_ev": 5.885, "bulk_modulus_gpa": 83.245, "shear_modulus_gpa": 37.054, "electronic_dielectric_constant": 2.528, "hse06_gap_between_levels_at_gamma_ev": 5.384, "failures": [], "structure_from_the_learned_potential": {"cubic_cell_side_angstrom": 10.603, "positions_angstrom": {"Al": [[0.958, 2.935, 6.983], [2.355, 4.442, 2.189], [9.368, 3.626, 4.485], [9.897, 6.655, 3.453], [5.501, 0.296, 6.542], [3.98, 8.733, 0.584], [9.565, 2.823, 9.659], [7.685, 4.678, 9.991], [4.955, 3.094, 0.908], [1.329, 1.801, 3.966], [2.416, 0.257, 6.27], [5.969, 0.519, 3.298], [0.141, 5.593, 0.329], [0.36, 5.538, 6.156], [1.281, 1.018, 8.997], [7.885, 10.281, 8.222], [6.842, 9.874, 0.731], [8.251, 2.766, 6.964], [9.99, 3.154, 1.829], [7.252, 4.842, 2.153], [2.858, 10.012, 3.439], [9.028, 7.056, 8.392], [6.245, 3.813, 5.15], [3.396, 5.415, 7.094]], "Mg": [[4.397, 8.416, 7.791], [5.628, 0.608, 9.345], [9.327, 0.033, 0.261]], "O": [[10.425, 2.542, 3.498], [6.59, 3.834, 0.754], [4.053, 4.167, 8.126], [3.321, 8.23, 9.664], [3.936, 10.031, 6.615], [7.804, 3.046, 5.138], [7.548, 6.023, 0.834], [2.682, 9.364, 1.642], [5.128, 6.588, 7.483], [0.786, 4.226, 1.411], [10.002, 6.607, 1.698], [7.343, 6.563, 5.989], [4.699, 9.825, 3.149], [8.122, 1.062, 7.223], [3.84, 4.277, 1.383], [7.528, 0.175, 9.934], [9.976, 6.178, 7.338], [6.179, 9.807, 7.823], [1.343, 1.672, 5.751], [9.432, 4.405, 10.499], [4.959, 1.995, 2.544], [5.204, 9.871, 0.128], [1.607, 6.18, 10.22], [1.414, 7.056, 5.434], [2.068, 5.835, 3.188], [4.612, 2.265, 9.982], [1.886, 0.706, 10.599], [2.64, 1.943, 8.042], [8.678, 4.015, 2.7], [3.722, 5.779, 5.37], [1.803, 9.691, 4.924], [10.428, 9.023, 6.444], [3.308, 0.969, 4.398], [6.483, 4.323, 6.816], [5.901, 7.752, 4.218], [2.516, 3.063, 3.374], [9.908, 3.392, 6.312], [4.858, 7.641, 1.678], [8.152, 6.8, 3.379], [4.685, 3.186, 4.923], [0.737, 8.253, 8.886], [7.142, 0.223, 2.118], [5.208, 1.692, 7.649], [2.626, 6.84, 7.769], [1.547, 0.547, 2.711], [3.344, 7.965, 3.886], [6.1, 0.677, 4.981], [8.092, 3.296, 8.765], [0.058, 9.627, 1.099], [10.155, 5.293, 4.563], [7.476, 6.006, 8.626], [8.884, 8.807, 8.236], [1.717, 4.511, 6.662], [9.523, 6.863, 10.052], [10.187, 0.101, 9.04], [8.049, 8.622, 0.845], [1.467, 10.362, 7.697], [6.416, 5.11, 3.832], [9.671, 1.948, 0.588], [10.42, 8.237, 3.892], [0.346, 2.553, 8.638]], "Si": [[3.943, 2.364, 3.813], [0.03, 9.444, 8.043], [4.093, 2.614, 8.417], [8.711, 7.197, 0.81], [6.527, 5.872, 7.266], [0.654, 8.561, 5.185], [2.02, 7.32, 9.171], [1.413, 10.382, 1.223], [4.802, 8.194, 3.163], [2.697, 6.553, 4.454], [6.981, 6.598, 4.422]]}}, "structure_relaxed_by_dft": {"cubic_cell_side_angstrom": 10.593, "positions_angstrom": {"Al": [[1.055, 2.908, 7.027], [2.35, 4.428, 2.195], [9.357, 3.621, 4.434], [9.879, 6.659, 3.445], [5.47, 0.297, 6.523], [3.982, 8.733, 0.58], [9.537, 2.809, 9.66], [7.677, 4.694, 9.985], [4.961, 3.084, 0.913], [1.327, 1.787, 3.967], [2.39, 0.22, 6.245], [5.975, 0.522, 3.293], [0.145, 5.579, 0.331], [0.241, 5.344, 6.176], [1.264, 1.02, 9.012], [7.898, 10.301, 8.204], [6.836, 9.875, 0.716], [8.301, 2.799, 6.965], [9.978, 3.149, 1.813], [7.247, 4.848, 2.149], [2.857, 9.985, 3.446], [9.023, 7.063, 8.382], [6.25, 3.777, 5.156], [3.386, 5.426, 7.072]], "Mg": [[4.334, 8.382, 7.762], [5.622, 0.611, 9.316], [9.318, 0.012, 0.282]], "O": [[10.423, 2.535, 3.488], [6.583, 3.835, 0.751], [4.059, 4.193, 8.119], [3.304, 8.233, 9.663], [3.92, 10.009, 6.602], [7.836, 3.052, 5.159], [7.542, 6.023, 0.827], [2.691, 9.353, 1.644], [5.131, 6.598, 7.459], [0.787, 4.212, 1.41], [10.0, 6.599, 1.695], [7.352, 6.547, 5.977], [4.705, 9.822, 3.156], [8.204, 1.098, 7.23], [3.831, 4.246, 1.391], [7.526, 0.19, 9.918], [9.963, 6.194, 7.317], [6.196, 9.842, 7.794], [1.341, 1.662, 5.755], [9.419, 4.386, 10.515], [4.963, 1.991, 2.549], [5.2, 9.873, 0.116], [1.607, 6.146, 10.186], [1.391, 7.045, 5.415], [2.063, 5.835, 3.169], [4.609, 2.266, 9.97], [1.898, 0.715, 0.01], [2.599, 2.008, 8.05], [8.657, 3.987, 2.689], [3.715, 5.784, 5.354], [1.783, 9.669, 4.914], [10.422, 9.044, 6.448], [3.293, 0.958, 4.398], [6.475, 4.318, 6.811], [5.893, 7.733, 4.217], [2.508, 3.056, 3.385], [9.973, 3.491, 6.31], [4.867, 7.643, 1.672], [8.127, 6.757, 3.345], [4.677, 3.178, 4.936], [0.73, 8.234, 8.88], [7.145, 0.22, 2.111], [5.162, 1.693, 7.625], [2.648, 6.87, 7.747], [1.544, 0.536, 2.714], [3.332, 7.968, 3.875], [6.092, 0.706, 4.977], [8.094, 3.326, 8.746], [0.071, 9.591, 1.095], [10.127, 5.281, 4.525], [7.472, 6.011, 8.617], [8.873, 8.809, 8.231], [1.735, 4.513, 6.678], [9.517, 6.84, 10.036], [10.186, 0.092, 9.061], [8.048, 8.625, 0.826], [1.48, 10.364, 7.713], [6.404, 5.078, 3.836], [9.669, 1.927, 0.589], [10.352, 8.243, 3.906], [0.319, 2.542, 8.633]], "Si": [[3.937, 2.357, 3.82], [0.034, 9.438, 8.047], [4.081, 2.638, 8.414], [8.71, 7.195, 0.804], [6.525, 5.869, 7.257], [0.632, 8.53, 5.188], [2.02, 7.309, 9.158], [1.418, 10.365, 1.229], [4.798, 8.187, 3.163], [2.668, 6.554, 4.452], [6.969, 6.572, 4.413]]}}, "run_times": ["melt and quench on the learned potential PET-MAD-S 1.6 (with VASP's single points, to correct its pressure), 6 runs (97 to 99 atoms): 4,395 to 5,677 s each on 4 vCPUs (AMD EPYC).", "r²SCAN+rVV10 relaxation in VASP, 6 runs (97 to 99 atoms): 194 to 323 s each on 16 vCPUs (AMD EPYC, Intel Xeon).", "r²SCAN response to a field in VASP, 4 runs (97 to 99 atoms): 561 to 1,141 s each on 16 vCPUs (AMD EPYC).", "r²SCAN+rVV10 force constants in VASP, 4 runs (97 to 99 atoms): 345 to 651 s each on 16 vCPUs (AMD EPYC).", "r²SCAN+rVV10 elastic constants in VASP, 6 runs (97 to 99 atoms): 570 to 1,417 s each on 16 vCPUs (AMD EPYC, Intel Xeon).", "HSE06 levels in VASP, 4 runs (97 to 99 atoms): 108 to 166 s each on 16 vCPUs (AMD EPYC).", "r²SCAN optical spectrum in VASP, 4 runs (97 to 99 atoms): 327 to 593 s each on 16 vCPUs (AMD EPYC, Intel Xeon)."]}